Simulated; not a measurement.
{"formula": "La2ZnTiO6", "space_group": "P2_1/c", "property": "point defect", "of": {"defect": "La vacancy"}, "method": {"name": "HSE06 supercell at one k-point, with the atoms held where r²SCAN left them after a search in PBEsol, and corrected for its size", "program": "VASP 6.6.1, with our DFT code for the band gap and the permittivities, and pydefect 0.10.1 for the correction", "known_error": "This sort of defect wasn't checked systematically, but donors' levels deeper than 0.1 eV were 0.3 eV from measured ones on average, and anion vacancies' 0.5 eV."}, "notes": ["Charges from +3 to −3 were calculated, in a supercell of 80 atoms whose images lie 11.1 Å apart. There, at one mean-value k-point, away from Γ, VASP relaxed 61 defect structures with PBEsol, and then, with r²SCAN, the best at each charge that the defect held. A relaxation stops, often at its first step in the second functional, once it is predicted to gain under 4 meV more in the first or 8 meV in the second, and that gain is counted. One that runs out of steps may have up to 50 meV left. The size correction (after Kumagai and Oba) uses a static permittivity of 37 to 40 by axis.", "Only the nearest neighbours are listed, so longer bonds may be left out.", "The remaining notes are on the crystal's structure and ground state.", "In a wide-gap oxide of Ti, V, Nb, Ta, Mo or W, the gap in r²SCAN is typically 0 to 15% below the measured edge of absorption, by our tests."], "caution": "Some of these results are doubtful; see the notes after them.", "values": {"host_band_gap_eV": 4.69, "stable_charges": [3, 2, 1, -3], "transition_levels": [{"charges": "+3/+2", "above_valence_band_eV": 0.13, "below_conduction_band_eV": 4.56}, {"charges": "+2/+1", "above_valence_band_eV": 0.68, "below_conduction_band_eV": 4.0}, {"charges": "+1/-3", "above_valence_band_eV": 0.98, "below_conduction_band_eV": 3.7}]}, "structure": {"cell": {"a": 5.568, "b": 5.629, "c": 9.651, "beta": 125.17}, "sites": [["La", "4e", 0.2572, 0.0387, 0.7492], ["Zn", "2a", 0, 0, 0], ["Ti", "2d", 0.5, 0, 0.5], ["O", "4e", 0.1773, 0.0205, 0.2588], ["O", "4e", 0.2628, 0.7023, 0.0421], ["O", "4e", 0.3433, 0.2192, 0.0446]], "relaxed_in": "r²SCAN", "starting_structure": "a measured one from the Crystallography Open Database"}, "ground_state": {"method": "r²SCAN", "program": "our DFT code", "energy_above_hull_meV_per_atom": 0, "magnetic_order": "none"}, "notes_on_the_results": {"notes": ["VASP then ran HSE06 on seven of the defect's structures and on the perfect cell, with the atoms held. Those are the states that were stable in r²SCAN or might become so, and the hybrid hasn't tested any other charge. The valence-band top is the perfect cell's highest level, moved by r²SCAN's step from its k-point to the true top, and the gap of 4.7 eV is HSE06's by our DFT code.", "As the Fermi level rises through the gap, the defect's charge goes from +3 to +2, then +1, then −3. (+3/+2) lies 0.13 eV above the valence-band top and 4.56 eV below the conduction-band bottom. (+2/+1) lies 0.68 eV above the valence-band top and 4.00 eV below the conduction-band bottom. (+1/−3) lies 0.98 eV above the valence-band top and 3.70 eV below the conduction-band bottom. It takes more than one electron at once (negative U), and there the charge 0 lies 0.18 eV higher, −1 lies 0.31 eV higher and −2 lies 0.24 eV higher.", "Counting from the valence-band top, the study from r²SCAN's energies, in the same gap, has (+2/+1) at 0.88 eV; (+1/−3) at 0.91 eV.", "At a charge of −3, its 8 nearest O (at first 2.40 to 2.80 Å away) move about 0.15 Å outwards. At a charge of +1, one O atom nearby moves 2.9 Å, into the empty site, and then has 2 O at 1.47 Å. At a charge of +2, with one unpaired electron and 86% of the atoms' spin on three O, one O atom nearby moves 2.9 Å, into the empty site, and then has 2 O at 1.38 Å. At a charge of +3, one O atom nearby moves 2.9 Å, into the empty site, and then has 2 O at 1.47 Å, and 5 atoms have between them formed 3 O–O bonds of 1.48 Å.", "At a charge of +2, HSE06 leaves a force of 1.7 eV/Å, net of any in the perfect cell, on an atom, so that state might gain up to some tenths of an eV by relaxing.", "At a charge of +1 at least one starting structure didn't settle, or rearranged the whole cell, and is left out. At a charge of −1 or above, the vacancy's holes can bond the anions around it in many ways. So further starting structures brought those anions together, or moved one towards the empty site. The most promising new structures, if any, were also relaxed in r²SCAN, and count where it finds them clearly lower. A still lower one isn't ruled out. That near the valence-band top, and at so high a charge, (+3/+2) may not lie in the gap at all, given the error of the correction for the cell's size.", "In the study in r²SCAN, the last hole at a charge of +3 is bound hardly more deeply, if at all, than one that traps itself in the perfect crystal, which gains 0.32 eV with its self-interaction avoided. So it may belong or pass to the host, and that charge may not be stable. In such a compound of Ti, HSE06's gap may be too wide as well as too narrow, and the levels' depths err with it."]}, "run_times": {"this_property": ["Our DFT code, r²SCAN single point (20 atoms, 36 k-points): 17 s on 4 vCPUs (AMD EPYC).", "Our DFT code, HSE06 single point with band energies (20 atoms, 24 k-points, bands at 5 k-points): 2.1 min on 16 vCPUs (AMD EPYC).", "Our DFT code, r²SCAN single point with band energies (20 atoms, 72 k-points, bands at 4 k-points): 25 s on 4 vCPUs (AMD EPYC).", "Our DFT code, r²SCAN DFPT Γ-point phonons, permittivity and Born charges with their ground state (20 atoms, 36 k-points, further k-points of its own for the field's response): 48 s on 16 vCPUs (AMD EPYC).", "pydefect, finite-size charge corrections, 82 runs: 2 to 4 s each on 4 vCPUs, summing to 3.1 min.", "Its runs, timed or not, include those on the perfect crystal, and the semilocal search for the defect's structures."]}}